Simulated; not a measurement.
{"property": "formation energy and charge levels of a defect in a 2D semiconductor or insulator", "host": "monolayer SnSe (puckered)", "formula": "SnSe", "defect": "Au on a site of Se", "symbol": "Au_Se", "series": ["Atoms on a site of Se, in monolayer SnSe, with what is put in changing", "Monolayers with Au on the site of an anion, with the host changing"], "method": "Plane-wave PAW DFT in our DFT code, on a free-standing monolayer that repeats only in its plane, with no symmetry and no vibrations. r²SCAN+rVV10 made 65 rough relaxations in a cell of 48 sites at one k-point, from different sites, remade bonds, random moves and net spins, and from the lowest neutral shapes among 120 relaxations in a learned potential. The search had no starts from the learned potential PET-MAD. In 3,051 other cases its starts gave a neutral form over 0.1 eV (4% of a typical gap) below the other first starts' in 1.0%, and such a form of another defect in 2.4%. That test covered only neutral states. r²SCAN+rVV10 relaxed the lowest few at each charge in the main cell of 100 sites at Γ, and HSE06, which has no dispersion here, relaxed the lowest few of those, and each charge's shape at the next. r²SCAN+rVV10 also tried HSE06's lowest. rev-vdW-DF2 relaxed only r²SCAN+rVV10's lowest, or failing that HSE06's. Each of these three functionals has its own lattice, which is held. Forces were brought under 0.025 eV/Å. The charges from −2 to +2 were tried. The screened hybrid is a single point on HSE06's structure. It is r²SCAN with a share of exact exchange that follows the sheet's calculated screening, from 7% at short range to 100% at long range. Spin–orbit coupling is only in the values that name it, which are single points with any moment along the normal. Each listed charge's lowest state in the main cell was tested by our DFT code's search for lower electronic states. A charged cell is corrected to a lone defect by our own form of the dielectric-slab correction (after Komsa and others, Phys. Rev. X 4, 031044), with r²SCAN+rVV10's static polarisabilities and the far atoms' potentials.", "lab_check_and_known_error": "This kind missed its lab check for levels, sites and ionisation energies, and passed it for the type of doping. The levels were measured by tunnelling in Mo and W dichalcogenides on substrates, while these sheets are free, and are themselves uncertain by 0.1 to 0.35 eV. With spin–orbit shifts added, HSE06's one-electron levels missed 21 measured depths by 0.30 eV on average (14% of the gap, against a mark of 10%), mostly by being shallower, and ordered 87% of clearly different pairs rightly. Its charge transition levels missed 12 by 0.29 eV (15%), the screened hybrid's by 0.27 (14%), and both ordered only 55% rightly. HSE06 had the measured type of doping in 24 of 26 cases, and the site, shape or spin in 10 of 14, some of them measured on thicker crystals, and two hosts' ionisation energies missed by 3% on average. Before doubtful measurements were set aside those were 25 of 29, 10 of 15 and, for three hosts, 6%. No formation energy was checked against a measurement. In r²SCAN+rVV10, and mostly in Mo and W dichalcogenides, a cell about twice as large moved formation energies and levels by 0.02 eV on average (under 1% of the mean energy or gap), though a shallow carrier's can move by 0.2. In that functional VASP repeated 49 formation energies to 0.02 eV on average (0.7% of their mean size), and 99 levels to under 0.01 eV (0.3% of the gap). In 59 cases from across this kind, a search with three times the starts found an HSE06 state that was over 0.1 eV lower (4% of a typical gap) at 10 of 195 charges, by up to 0.85 eV, though at none in a Mo or W dichalcogenide.", "definitions": "A defect counts as named while its guests stay near their sites and no other atom leaves its own by most of a bond. Other defects of the same atoms, such as swaps, weren't searched in full. Charge transition levels are thermodynamic, between the lowest shapes and spins found at each charge, and include the weakly screened energy of charging a sheet in vacuum. Of the band gaps, only the screened hybrid's and G₀W₀'s have that energy too, so a level just beyond another method's edge (a negative depth) can be inside a free sheet's gap. The screened hybrid's depths can be a few tenths of an eV too large, as its gap is mostly wider than G₀W₀'s and lacks spin–orbit coupling. A substrate or a dielectric would narrow the gap, and make donors and acceptors shallower. A carrier spreads over the cell if its mean weight on the outer half of the atoms is over 60% of that on all. A charge that is only such a carrier isn't counted, and a method that doesn't hold a charge has no value for its levels. A defect that is positive at mid-gap acts as a donor, and one that is negative as an acceptor, while a neutral one may still be a deep trap. There two charges are given where a level lies within 0.1 eV, and a neutral defect's spread carrier counts as given up. The screening length is 2π times the in-plane polarisability. One-electron levels are Kohn–Sham eigenvalues above that method's valence band, aligned by the far atoms with no charge correction. They're among the ten bands on either side of the last filled one, less those that spread over the cell. Without spin or spin–orbit coupling each holds two electrons. HSE06's solid reservoirs have r²SCAN+rVV10's cells, which are scaled to its own minimum unless they hold layers, chains or molecules. In a limit that is rich in one of the host's elements, the monolayer sets the other's, and no further compound is considered. A method in which the monolayer is unstable against its elements has no such limits. Heights count from the bent sheet, and nearest atoms are in Å from the defect's middle, with z along the normal. Moments are Hirshfeld's. A small v is a vacancy.", "notes": ["At the charge +2, r²SCAN+rVV10 didn't hold a further hole at the defect.", "In HSE06 the charge -2 is stable over less than 0.15 eV, which is within the method's error."], "host_values": {"lattice_constants_Å": {"HSE06": [4.196, 4.51], "r²SCAN+rVV10": [4.168, 4.492], "rev-vdW-DF2": [4.267, 4.393]}, "bonds_in_HSE06_Å": {"Sn–Se": [2.69, 2.82]}, "band_gap_eV": {"HSE06": 1.6, "screened hybrid": 2.19, "r²SCAN+rVV10": 1.39, "rev-vdW-DF2": 1.01, "r²SCAN+rVV10 with spin–orbit coupling": 1.3, "G₀W₀ from r²SCAN, on HSE06's structure": 2.22}, "valence_band_from_the_vacuum_eV": {"HSE06": -4.77, "screened hybrid": -5.08, "r²SCAN+rVV10": -4.65, "rev-vdW-DF2": -4.53, "r²SCAN+rVV10 with spin–orbit coupling": -4.64}, "static_screening_length_in_r²SCAN+rVV10_Å": 116.7, "carriers_trapped_by_the_perfect_sheet": {"about": "In the same cells and methods, the sheet with no defect was searched for a pair of holes or of electrons that traps itself, from joined atoms and broken bonds, and in HSE06 for a single carrier, from a few distortions. A positive depth means that they are lower trapped than in the band, and a negative one that the state is metastable. No barrier to trapping was calculated, and none of this was checked against a measurement.", "states": [{"carriers": "two electrons", "structure_in_HSE06": "Of the host's atoms, these have drawn together: Se–Sn from 3.37 to 2.87 Å, Se–Sn from 3.37 to 2.95 Å and Sn–Sn from 4.20 to 3.13 Å. Of the host's atoms, these have drawn apart: Se–Sn from 2.82 to 3.43 Å (×2). The sheet bends by 0.4 Å across the cell.", "transition": "(0/-2)", "below_the_conduction_band_eV": {"HSE06": -0.22, "screened hybrid": 0.1, "r²SCAN+rVV10": -0.31}}]}, "formation_energy_eV_per_formula_unit": {"HSE06": -0.79, "r²SCAN+rVV10": -0.65, "rev-vdW-DF2": -0.69}}, "formation_energy_when_neutral_eV": {"from fcc Au and solid Se (P3_121)": {"HSE06": 1.81, "r²SCAN+rVV10": 1.83, "rev-vdW-DF2": 1.52}, "on the two limits": "They are lower bounds, since a guest's own compounds with the host's elements may form first, which can raise them by several eV.", "Sn-rich, with Au from fcc Au": {"HSE06": 1.03, "r²SCAN+rVV10": 1.18, "rev-vdW-DF2": 0.83}, "Se-rich, with Au from fcc Au": {"HSE06": 1.81, "r²SCAN+rVV10": 1.83, "rev-vdW-DF2": 1.52}}, "charge_with_the_Fermi_level_at_mid_gap": {"HSE06": "+1 or 0", "screened hybrid": "+1 or 0", "r²SCAN+rVV10": "+1 or 0", "rev-vdW-DF2": "+1"}, "charges_stable_within_the_gap": {"HSE06": [1, 0, -1, -2], "screened hybrid": [1, 0, -1, -2]}, "charge_transition_levels": [{"transition": "(+1/0)", "from_the_vacuum_eV": {"HSE06": -3.88, "screened hybrid": -3.97, "r²SCAN+rVV10": -3.92, "rev-vdW-DF2": -3.9, "r²SCAN+rVV10 with spin–orbit coupling": -3.99}, "above_the_valence_band_eV": {"HSE06": 0.9, "screened hybrid": 1.11, "r²SCAN+rVV10": 0.73, "rev-vdW-DF2": 0.63, "r²SCAN+rVV10 with spin–orbit coupling": 0.66}, "below_the_conduction_band_eV": {"HSE06": 0.7, "screened hybrid": 1.08, "r²SCAN+rVV10": 0.66, "rev-vdW-DF2": 0.38, "r²SCAN+rVV10 with spin–orbit coupling": 0.64}}, {"transition": "(0/-1)", "from_the_vacuum_eV": {"HSE06": -3.66, "screened hybrid": -3.66, "r²SCAN+rVV10": -3.64, "rev-vdW-DF2": -3.74, "r²SCAN+rVV10 with spin–orbit coupling": -3.68}, "above_the_valence_band_eV": {"HSE06": 1.12, "screened hybrid": 1.42, "r²SCAN+rVV10": 1.01, "rev-vdW-DF2": 0.79, "r²SCAN+rVV10 with spin–orbit coupling": 0.97}, "below_the_conduction_band_eV": {"HSE06": 0.48, "screened hybrid": 0.77, "r²SCAN+rVV10": 0.38, "rev-vdW-DF2": 0.22, "r²SCAN+rVV10 with spin–orbit coupling": 0.33}}, {"transition": "(-1/-2)", "from_the_vacuum_eV": {"HSE06": -3.18, "screened hybrid": -3.29, "r²SCAN+rVV10": -3.22, "rev-vdW-DF2": -3.2, "r²SCAN+rVV10 with spin–orbit coupling": -3.27}, "above_the_valence_band_eV": {"HSE06": 1.6, "screened hybrid": 1.79, "r²SCAN+rVV10": 1.44, "rev-vdW-DF2": 1.33, "r²SCAN+rVV10 with spin–orbit coupling": 1.38}, "below_the_conduction_band_eV": {"HSE06": 0.0, "screened hybrid": 0.4, "r²SCAN+rVV10": -0.05, "rev-vdW-DF2": -0.32, "r²SCAN+rVV10 with spin–orbit coupling": -0.08}}], "agreement_of_the_methods": "HSE06, r²SCAN+rVV10 and rev-vdW-DF2 agree on the sign of the formation energy from the elements, and span 0.31 eV, or 17% of the largest. HSE06, screened hybrid, r²SCAN+rVV10 and rev-vdW-DF2 agree on its charge at mid-gap, though a level lies close to there. From the vacuum, the 4 functionals' (+1/0) levels span 0.09 eV, or 6% of HSE06's gap. From the vacuum, the 4 functionals' (0/-1) levels span 0.10 eV, or 6% of HSE06's gap. From the vacuum, the 4 functionals' (-1/-2) levels span 0.11 eV, or 7% of HSE06's gap.", "states": [{"charge": 1, "method": "HSE06", "net_spin_μB": 0, "structure": "One Au lies 0.08 Å outwards and 0.21 Å sideways from a site of Se, with 5 Sn at 2.77, 2.92 (×2) and 3.01 (×2) Å. The sheet bends by 0.3 Å across the cell.", "Bader_charges_e": ["Au -0.62"], "one_electron_levels_in_the_gap_eV": {"HSE06": ["1.37: empty, 59% on Sn, 30% on Se, 11% on Au", "1.41: empty, 59% on Sn, 27% on Se, 14% on Au"], "r²SCAN+rVV10 with spin–orbit coupling": ["0.99 (×2): empty", "1.12 (×2): empty"]}, "charge_correction_eV": 0.43, "nearest_atoms": ["Au 0.00 0.00 1.08", "Sn 0.00 -0.14 -1.69", "Sn -2.07 2.06 1.13", "Sn 2.07 2.06 1.14", "Sn 1.97 -2.27 1.07", "Sn -1.97 -2.27 1.07", "Se -2.08 -1.99 -1.58", "Se 2.08 -1.99 -1.59", "Se 2.08 2.48 -1.48", "Se -2.07 2.48 -1.48", "Se 4.15 0.26 1.01", "Se -4.15 0.26 1.01"]}, {"charge": 0, "method": "HSE06", "net_spin_μB": 1, "structure": "One Au lies 0.06 Å outwards and 0.28 Å sideways from a site of Se, with 5 Sn at 2.75, 2.82 (×2) and 2.92 (×2) Å. The sheet bends by 0.2 Å across the cell.", "largest_moments_μB": ["Sn 0.32", "Sn 0.14", "Au 0.14"], "Bader_charges_e": ["Au -0.77"], "one_electron_levels_in_the_gap_eV": {"HSE06": ["0.69: up, filled, 57% on Sn, 29% on Se, 14% on Au", "1.32: up, empty, 59% on Sn, 29% on Se, 12% on Au", "1.32: down, empty, 60% on Sn, 28% on Se, 12% on Au", "1.39: down, empty, 59% on Sn, 27% on Se, 13% on Au"], "r²SCAN+rVV10 with spin–orbit coupling": ["0.61: filled", "0.99: empty", "1.05: empty", "1.13: empty"]}, "nearest_atoms": ["Au 0.00 0.00 1.16", "Sn 2.09 1.90 1.25", "Sn -1.94 2.02 1.45", "Sn 0.22 -0.19 -1.58", "Sn -1.83 -2.26 1.09", "Sn 2.00 -2.13 1.13", "Se -1.96 -1.97 -1.55", "Se -1.99 2.52 -1.20", "Se 2.18 2.46 -1.33", "Se 2.27 -2.03 -1.54", "Se -4.08 0.25 1.12"], "next_states_found": [{"higher_by_eV": {"HSE06": 0.03}, "net_spin_μB": 1, "structure": "One Au lies 0.24 Å sideways from a site of Se, with 5 Sn at 2.75, 2.85 (×2) and 2.92 (×2) Å. The sheet bends by 0.2 Å across the cell."}]}, {"charge": -1, "method": "HSE06", "net_spin_μB": 0, "structure": "One Au lies 0.05 Å inwards and 0.13 Å sideways from a site of Se, with 5 Sn at 2.75, 2.80 (×2) and 2.88 (×2) Å. Around a taken site of Se, Sn–Sn has closed from 4.20 to 3.64 Å. The sheet bends by 0.2 Å across the cell.", "Bader_charges_e": ["Au -0.86"], "one_electron_levels_in_the_gap_eV": {"HSE06": ["0.58: filled, 59% on Sn, 31% on Se, 10% on Au", "1.39: empty, 60% on Sn, 26% on Se, 14% on Au"], "r²SCAN+rVV10 with spin–orbit coupling": ["0.56 (×2): filled", "1.09 (×2): empty"]}, "charge_correction_eV": 0.43, "nearest_atoms": ["Au 0.00 0.00 1.10", "Sn -1.81 2.08 1.55", "Sn 1.83 2.07 1.56", "Sn -0.03 -0.50 -1.60", "Sn -1.78 -2.25 1.04", "Sn 1.76 -2.27 1.03", "Se 2.06 2.38 -1.10", "Se -2.09 2.36 -1.10", "Se 2.13 -2.22 -1.61", "Se -2.17 -2.22 -1.60", "Se 4.16 0.05 1.15"], "next_states_found": [{"higher_by_eV": {"HSE06": 0.05}, "net_spin_μB": 2, "structure": "One Au lies 0.08 Å outwards and 0.21 Å sideways from a site of Se, with 5 Sn at 2.71, 2.78 (×2) and 2.84 (×2) Å."}]}, {"charge": -2, "method": "HSE06", "net_spin_μB": 1, "structure": "One Au lies 0.10 Å sideways from a site of Se, with 5 Sn at 2.70, 2.74 (×2) and 2.81 (×2) Å. Of the host's atoms, these have drawn apart: Se–Sn from 2.82 to 3.45 Å and Se–Sn from 2.82 to 3.46 Å. The sheet bends by 0.2 Å across the cell.", "largest_moments_μB": ["Sn 0.18", "Sn 0.16", "Au 0.13", "Sn 0.11", "Sn 0.10"], "Bader_charges_e": ["Au -1.02"], "one_electron_levels_in_the_gap_eV": {"HSE06": ["0.57: up, filled, 59% on Sn, 30% on Se, 11% on Au", "0.81: up, filled, 60% on Sn, 26% on Se, 14% on Au", "0.73: down, filled, 60% on Sn, 27% on Se, 12% on Au", "1.37: down, empty, 62% on Sn, 25% on Se, 13% on Au"], "r²SCAN+rVV10 with spin–orbit coupling": ["0.52: filled", "0.65: filled", "0.74: filled", "1.09: empty"]}, "charge_correction_eV": 1.73, "nearest_atoms": ["Au 0.00 0.00 1.35", "Sn -0.01 -0.51 -1.31", "Sn -1.98 1.85 1.72", "Sn 1.98 1.85 1.74", "Sn 1.74 -2.21 1.30", "Sn -1.75 -2.20 1.29", "Se 2.09 2.30 -0.93", "Se -2.10 2.30 -0.94", "Se 2.16 -2.24 -1.35", "Se -2.18 -2.24 -1.35"]}], "run_times": ["r²SCAN+rVV10 single point in our DFT code (48 atoms): 23 s on 4 vCPUs (AMD EPYC).", "r²SCAN+rVV10 rough relaxations of the search, up to eight in turn, in our DFT code, 16 runs (48 atoms): 105 to 1,993 s each on 4 vCPUs (AMD EPYC 9755).", "relaxations with a learned potential, and not DFT (48 atoms): 4 s on one shared H100.", "r²SCAN+rVV10 single point in our DFT code, 6 runs (100 atoms): 43 to 191 s each on 16 vCPUs (AMD EPYC, AMD EPYC 9755).", "r²SCAN+rVV10 relaxation in our DFT code, 8 runs (100 atoms): 218 to 586 s each on 16 vCPUs (AMD EPYC 9755).", "HSE06 single point in our DFT code (100 atoms): 12 s on one H200.", "HSE06 relaxation in our DFT code, 11 runs (100 atoms): 15 to 26 s each on one H100.", "HSE06 search for a lower electronic state in our DFT code, 5 runs (100 atoms): 36 to 46 s each on one H100.", "r²SCAN+rVV10 search for a lower electronic state in our DFT code, 5 runs (100 atoms): 368 to 478 s each on 16 vCPUs (AMD EPYC 9755, Intel Xeon 6975P-C).", "screened hybrid single point in our DFT code (100 atoms): 36 s on one H200.", "screened hybrid single point with a search for a lower electronic state in our DFT code, 4 runs (100 atoms): 47 to 124 s each on one H100.", "rev-vdW-DF2 single point in our DFT code (100 atoms): 33 s on 16 vCPUs (AMD EPYC).", "rev-vdW-DF2 relaxation with a search for a lower electronic state in our DFT code, 4 runs (100 atoms): 145 to 482 s each on 16 vCPUs (AMD EPYC 9755).", "r²SCAN+rVV10 spin–orbit single point in our DFT code (100 atoms): 15 s on one H200.", "r²SCAN+rVV10 spin–orbit single point with a search for a lower electronic state in our DFT code, 4 runs (100 atoms): 20 to 37 s each on one H100."]}